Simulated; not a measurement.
{"material": "amorphous SiO₂/largely crystalline HfO₂ with an oxide layer of 50% Ba and 50% Te", "family": "dipole layers between amorphous silica and largely crystalline hafnia", "design": {"dopant": "Te", "codopant": "Ba", "share": 50}, "added_cations_1e14_per_cm2": {"Ba": 3.63, "Te": 3.63}, "method": "Learned potentials made this structure. NEP89 quenched the two films, and PET-MAD relaxed them, and then, with every mass set to 25 u, melted the middle of the stack at 5000 K, held it at 3200 K for 4.5 ps, cooled it to 1400 K in 9 ps and then to 100 K, and relaxed it. r²SCAN at 500 eV (PAW, Γ point, dipole correction) then relaxed it for up to 12 steps, towards 0.12 eV/Å. Atoms tagged 0 stayed where the potentials put them, and those tagged 2 moved as one body. The undoped stacks' and crystalline oxides' values were calculated beforehand in the DFT code, with the same PAW files. A threshold shift is the vacuum step of a blank, which is the same stack with a layer of HfO₂, less this stack's.", "check_against_measurements": "This method missed its check: for six elements, differences between mean shifts were 0.32 V off, where 0.25 was allowed and predicting no change gives 0.44. That supports a large change's direction, and not its size. The other quantities are unchecked. No measured shift was compared for Ba. No measured shift was compared for Te.", "limits": "There is no silicon channel, gate metal or fixed charge, and the layer was put at the interface by hand. The potentials have no explicit long-range electrostatics. PET-MAD's energies favour large dipoles more than r²SCAN's do, so it probably exaggerates differences between layers. The slab's free faces can set its gap. The melt's height is fixed by an assumed volume for each oxide, which the added thickness mostly repeats.", "note": "This is one small glass. Its step scatters from glass to glass by 0.6 to 1.2 V, depending on the layer, so only the mean of many is a prediction. A state's shares are as the DFT code divides it among the atoms, and another division would give other shares.", "zero_of_the_shifts": "The blank only adds HfO₂ to HfO₂, which should shift nothing, yet its vacuum step lies 0.26 ± 0.05 V from that of the stack with no layer, for an unknown cause. So the zero of these shifts is unsure by about that much, and those from the blank were mostly more negative than the measured ones.", "threshold_shift_of_all_cells_V": {"mean": -1.042, "standard_error": 0.08, "cells": 127, "mean_from_the_stack_with_no_layer": -0.766}, "r2SCAN": {"vacuum_step_hafnia_less_silica_eV": 0.295, "slab_gap_eV": 2.661, "highest_filled_state_shares": {"O": 0.76, "Si": 0.01, "Hf": 0.01, "Te": 0.21, "Ba": 0.02}, "lowest_empty_state_shares": {"O": 0.45, "Si": 0.04, "Hf": 0.0, "Te": 0.48, "Ba": 0.03}, "threshold_shift_V": -1.311, "largest_force_left_eV_per_angstrom": 0.101, "dopants": {"Ba": {"effective_coordination_number": 5.98, "oxygen_bond_angstrom": 2.71, "share_of_its_oxygens_on_Si": 0.37, "share_of_its_oxygens_on_Hf": 0.42}, "Te": {"effective_coordination_number": 3.18, "oxygen_bond_angstrom": 1.914, "share_of_its_oxygens_on_Si": 0.23, "share_of_its_oxygens_on_Hf": 0.46}}, "Si_O_Si_bridges": 44, "oxygens_on_one_Si": 8, "O_O_bonds": 0}, "structure_from_the_learned_potentials": {"cell_angstrom": [10.5, 10.5, 30.0], "elements": "O Si O O O Si Si Si Si O O Si O O O O Si O O O O O O Si O Si O O O O O Si O O O O Si O O Si O O Si O Si Si O O O Si Si Si Si O Si Si O Si O O O Si Si O O O O O O O O O O Hf O O O Hf Hf Hf O O O Hf O O O O Hf Hf Hf Hf O Hf Hf O O O O O Hf Hf O O O Hf Hf Hf O O O O O O O Hf O O O O O O O Hf O O Hf Hf Hf O O Hf O O O O Hf O O O O O O Hf Te Ba O O Te O O O Te O O Ba O O Ba Ba Te O O O", "tags": "10011101111111000001100011010111011110101011100001010001110100000111000122221112212121111111212211222121222122221112111221121212211122112211221211111111111111111111", "positions_angstrom": [[4.668, 0.789, 11.366], [4.524, 10.298, 5.869], [1.972, 4.996, 6.415], [3.086, 0.238, 9.347], [0.533, 5.743, 12.95], [10.022, 10.114, 13.539], [3.104, 3.962, 6.985], [0.734, 4.346, 16.261], [5.352, 9.782, 11.443], [0.93, 8.711, 10.328], [8.303, 1.896, 15.492], [1.674, 9.136, 11.727], [2.802, 2.593, 10.492], [7.91, 3.435, 10.619], [4.598, 0.019, 7.507], [3.506, 0.895, 5.205], [0.924, 6.164, 6.88], [7.426, 4.479, 6.262], [9.435, 8.549, 8.579], [0.136, 3.201, 15.245], [7.45, 1.5, 12.071], [1.912, 10.171, 6.81], [0.801, 6.593, 8.449], [9.848, 1.529, 6.213], [1.918, 5.057, 15.46], [9.43, 2.374, 14.523], [3.828, 8.836, 5.644], [9.332, 10.119, 12.075], [4.62, 3.964, 6.318], [6.385, 4.108, 12.547], [4.386, 4.527, 10.898], [0.043, 7.675, 9.434], [3.237, 8.404, 8.163], [5.11, 0.165, 17.065], [0.008, 2.022, 19.2], [5.046, 6.498, 12.434], [3.177, 1.024, 10.717], [7.57, 10.186, 7.462], [1.826, 5.013, 10.597], [2.565, 8.672, 6.689], [6.932, 9.662, 11.369], [9.697, 3.078, 6.62], [7.623, 3.106, 12.188], [4.899, 9.069, 12.808], [4.039, 7.675, 13.007], [2.15, 1.126, 6.088], [9.974, 0.565, 7.526], [9.91, 5.659, 6.496], [6.497, 2.114, 6.849], [3.093, 4.167, 10.028], [7.138, 0.727, 6.278], [8.108, 0.232, 11.28], [8.919, 4.444, 6.968], [8.658, 4.427, 8.586], [4.135, 9.626, 8.792], [7.324, 4.477, 9.516], [4.979, 9.054, 10.014], [5.635, 5.253, 11.631], [6.092, 4.233, 8.464], [2.811, 8.001, 11.936], [2.488, 2.455, 6.984], [8.942, 10.105, 8.344], [6.124, 3.7, 6.921], [1.508, 7.546, 6.206], [8.492, 1.073, 5.434], [6.722, 5.673, 10.462], [8.61, 0.376, 9.746], [9.809, 6.69, 10.526], [3.309, 4.565, 8.45], [6.03, 0.002, 5.333], [0.724, 1.404, 5.356], [3.289, 1.419, 15.424], [3.601, 2.776, 22.977], [5.351, 3.893, 23.258], [0.104, 5.303, 22.776], [5.344, 5.264, 24.727], [1.885, 6.696, 20.934], [7.091, 0.241, 20.654], [7.088, 5.484, 20.674], [7.104, 1.31, 24.367], [7.102, 0.053, 22.786], [8.79, 1.431, 20.991], [1.85, 0.014, 24.739], [5.319, 2.833, 19.312], [7.098, 8.027, 22.968], [5.379, 1.412, 20.822], [0.233, 7.052, 19.159], [9.351, 9.388, 14.758], [1.93, 8.214, 19.395], [3.61, 0.33, 20.671], [0.09, 5.655, 20.644], [1.96, 2.869, 19.321], [3.589, 5.304, 22.776], [8.694, 2.863, 19.547], [8.855, 3.892, 23.261], [8.848, 5.266, 24.728], [0.031, 9.574, 19.139], [5.345, 4.146, 21.123], [8.856, 0.014, 24.738], [5.352, 0.014, 24.741], [5.349, 9.144, 23.268], [3.616, 5.579, 20.636], [3.598, 0.052, 22.784], [10.032, 5.461, 16.343], [0.104, 2.777, 22.978], [3.595, 6.555, 24.362], [1.852, 3.894, 23.264], [0.088, 0.4, 20.664], [0.103, 0.054, 22.78], [0.097, 8.028, 22.971], [5.355, 2.457, 24.787], [1.844, 7.707, 24.791], [8.869, 4.134, 21.149], [5.407, 6.681, 20.784], [6.986, 4.104, 19.186], [3.602, 1.307, 24.367], [4.56, 3.692, 14.723], [8.86, 6.723, 20.948], [7.175, 9.311, 19.163], [1.854, 2.456, 24.795], [5.349, 7.704, 24.789], [8.924, 7.641, 17.348], [7.24, 6.736, 18.99], [7.096, 6.557, 24.357], [1.848, 1.425, 20.874], [7.094, 5.303, 22.772], [5.35, 8.16, 19.354], [8.849, 9.145, 23.264], [0.103, 1.306, 24.368], [1.84, 9.412, 21.08], [3.553, 1.671, 19.073], [8.971, 8.176, 19.495], [7.105, 2.778, 22.974], [8.845, 7.707, 24.788], [5.424, 9.383, 21.118], [1.662, 4.166, 20.896], [1.847, 9.145, 23.265], [3.597, 8.028, 22.977], [5.23, 3.037, 17.249], [1.308, 3.765, 17.636], [1.848, 5.265, 24.738], [8.852, 2.457, 24.794], [8.861, 9.431, 21.14], [0.097, 6.559, 24.361], [3.976, 9.297, 16.367], [2.355, 3.084, 13.704], [0.843, 9.187, 13.125], [3.553, 7.383, 14.474], [8.412, 5.811, 17.45], [5.19, 8.033, 17.21], [3.718, 9.42, 19.275], [3.675, 4.204, 19.168], [5.051, 2.072, 15.605], [9.428, 4.851, 18.818], [7.189, 1.586, 19.006], [0.802, 7.504, 15.223], [2.131, 0.235, 11.682], [2.338, 8.646, 17.23], [4.145, 5.501, 16.606], [7.779, 10.233, 16.674], [0.024, 5.092, 11.352], [3.578, 6.918, 19.075], [10.363, 1.198, 13.805], [8.854, 3.321, 13.235]]}, "structure_after_r2SCAN": {"cell_angstrom": [10.5, 10.5, 30.0], "elements": "O Si O O O Si Si Si Si O O Si O O O O Si O O O O O O Si O Si O O O O O Si O O O O Si O O Si O O Si O Si Si O O O Si Si Si Si O Si Si O Si O O O Si Si O O O O O O O O O O Hf O O O Hf Hf Hf O O O Hf O O O O Hf Hf Hf Hf O Hf Hf O O O O O Hf Hf O O O Hf Hf Hf O O O O O O O Hf O O O O O O O Hf O O Hf Hf Hf O O Hf O O O O Hf O O O O O O Hf Te Ba O O Te O O O Te O O Ba O O Ba Ba Te O O O", "tags": "10011101111111000001100011010111011110101011100001010001110100000111000122221112212121111111212211222121222122221112111221121212211122112211221211111111111111111111", "positions_angstrom": [[4.694, 0.755, 11.344], [4.524, 10.298, 5.869], [1.972, 4.996, 6.415], [3.091, 0.235, 9.342], [0.559, 5.705, 12.923], [10.046, 10.092, 13.522], [3.104, 3.962, 6.985], [0.672, 4.337, 16.253], [5.368, 9.745, 11.432], [0.94, 8.713, 10.312], [8.301, 1.87, 15.386], [1.687, 9.108, 11.724], [2.834, 2.571, 10.476], [7.881, 3.36, 10.58], [4.598, 0.019, 7.507], [3.506, 0.895, 5.205], [0.924, 6.164, 6.88], [7.426, 4.479, 6.262], [9.435, 8.549, 8.579], [0.162, 3.177, 15.197], [7.456, 1.454, 12.076], [1.912, 10.171, 6.81], [0.801, 6.593, 8.449], [9.848, 1.529, 6.213], [1.867, 5.088, 15.494], [9.47, 2.347, 14.469], [3.828, 8.836, 5.644], [9.359, 10.077, 12.049], [4.62, 3.964, 6.318], [6.416, 4.074, 12.532], [4.413, 4.502, 10.883], [0.042, 7.676, 9.441], [3.237, 8.404, 8.163], [5.029, 0.196, 17.036], [-0.045, 1.999, 19.185], [5.053, 6.469, 12.418], [3.194, 1.002, 10.726], [7.57, 10.186, 7.462], [1.831, 4.973, 10.597], [2.565, 8.672, 6.689], [6.948, 9.622, 11.364], [9.697, 3.078, 6.62], [7.64, 3.058, 12.17], [4.904, 9.023, 12.784], [4.026, 7.636, 12.987], [2.15, 1.126, 6.088], [9.974, 0.565, 7.526], [9.91, 5.659, 6.496], [6.497, 2.114, 6.849], [3.11, 4.147, 10.03], [7.138, 0.727, 6.278], [8.124, 0.194, 11.284], [8.919, 4.444, 6.968], [8.658, 4.427, 8.586], [4.135, 9.626, 8.792], [7.325, 4.449, 9.518], [5.006, 9.044, 9.984], [5.657, 5.223, 11.635], [6.092, 4.233, 8.464], [2.827, 7.97, 11.88], [2.488, 2.455, 6.984], [8.942, 10.105, 8.344], [6.124, 3.7, 6.921], [1.508, 7.546, 6.206], [8.492, 1.073, 5.434], [6.756, 5.647, 10.473], [8.606, 0.367, 9.742], [9.833, 6.686, 10.534], [3.309, 4.565, 8.45], [6.03, 0.002, 5.333], [0.724, 1.404, 5.356], [3.293, 1.492, 15.314], [3.547, 2.764, 22.952], [5.297, 3.881, 23.234], [0.05, 5.291, 22.752], [5.29, 5.252, 24.702], [1.838, 6.692, 20.913], [7.046, 0.226, 20.63], [7.039, 5.466, 20.657], [7.05, 1.298, 24.343], [7.048, 0.041, 22.761], [8.731, 1.43, 20.981], [1.796, 0.002, 24.715], [5.267, 2.813, 19.3], [7.044, 8.015, 22.944], [5.335, 1.4, 20.796], [0.189, 7.035, 19.13], [9.342, 9.387, 14.732], [1.88, 8.199, 19.389], [3.557, 0.32, 20.652], [0.042, 5.646, 20.633], [1.906, 2.85, 19.304], [3.535, 5.292, 22.752], [8.646, 2.846, 19.534], [8.801, 3.88, 23.236], [8.794, 5.255, 24.703], [-0.02, 9.564, 19.114], [5.286, 4.134, 21.092], [8.802, 0.002, 24.713], [5.298, 0.003, 24.716], [5.295, 9.133, 23.243], [3.568, 5.561, 20.616], [3.544, 0.04, 22.759], [9.927, 5.406, 16.279], [0.05, 2.765, 22.954], [3.541, 6.543, 24.337], [1.798, 3.882, 23.24], [0.034, 0.392, 20.645], [0.049, 0.042, 22.755], [0.043, 8.017, 22.947], [5.301, 2.445, 24.763], [1.79, 7.695, 24.767], [8.819, 4.13, 21.12], [5.362, 6.669, 20.759], [6.932, 4.084, 19.171], [3.549, 1.296, 24.343], [4.596, 3.765, 14.718], [8.809, 6.716, 20.914], [7.128, 9.289, 19.131], [1.8, 2.445, 24.77], [5.295, 7.692, 24.765], [8.879, 7.613, 17.304], [7.197, 6.707, 18.95], [7.042, 6.545, 24.332], [1.796, 1.423, 20.857], [7.04, 5.291, 22.748], [5.301, 8.15, 19.351], [8.795, 9.133, 23.239], [0.049, 1.294, 24.343], [1.788, 9.41, 21.05], [3.502, 1.655, 19.054], [8.931, 8.164, 19.471], [7.051, 2.766, 22.949], [8.791, 7.695, 24.764], [5.377, 9.371, 21.085], [1.605, 4.159, 20.858], [1.793, 9.133, 23.24], [3.543, 8.016, 22.953], [5.18, 3.032, 17.223], [1.227, 3.747, 17.626], [1.794, 5.253, 24.714], [8.799, 2.446, 24.77], [8.812, 9.422, 21.103], [0.043, 6.547, 24.337], [3.929, 9.318, 16.368], [2.39, 3.258, 13.699], [0.86, 9.144, 13.119], [3.51, 7.33, 14.433], [8.335, 5.796, 17.428], [5.142, 8.064, 17.178], [3.672, 9.412, 19.248], [3.62, 4.189, 19.139], [5.039, 2.117, 15.566], [9.365, 4.832, 18.767], [7.151, 1.559, 18.973], [0.734, 7.508, 15.303], [2.154, 0.199, 11.671], [2.295, 8.661, 17.216], [4.103, 5.512, 16.652], [7.72, 10.23, 16.651], [0.034, 5.076, 11.336], [3.535, 6.906, 19.053], [10.401, 1.175, 13.747], [8.909, 3.294, 13.158]]}, "run_times": ["melt and quench of 2 cells with the learned potential PET-MAD, 64 runs (164 atoms): 2,436 to 5,922 s each on 4 vCPUs (AMD EPYC, Intel Xeon).", "r²SCAN relaxation, 127 runs (164 atoms): 134 to 1,048 s each on 16 vCPUs (AMD EPYC, Intel Xeon).", "HSE06 single point, 4 runs (164 atoms): 400 to 877 s each on 16 vCPUs (AMD EPYC, Intel Xeon)."]}